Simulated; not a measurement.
{"formula": "K2CeCl6", "space_group": "C2/m", "property": "spin–orbit splittings at the band edges", "method": {"name": "r²SCAN with spin–orbit coupling", "program": "dft", "known_error": "In our tests on 11 semiconductors with no atom heavier than tellurium, r²SCAN's split-off energies were typically 5% under the measured ones (in Carrier and Wei, arXiv:cond-mat/0403409), while its gaps are usually too narrow, and its spin splittings have had only one test against measurement (Sakano et al., arXiv:1205.3005)."}, "notes": ["The bands, and so the gap, were made self-consistent with spin–orbit coupling, with no atom moved.", "The crystal has an inversion, which with time reversal keeps every level twofold, so no band's spins are split.", "Coordinates of k are in the reciprocal axes of the conventional cell.", "The remaining notes are on the crystal's structure and ground state.", "The gap of a halide in r²SCAN+rVV10 is typically 25 to 35% too narrow, by our tests."], "values": {"r²SCAN_gap_without_the_coupling_eV": 1.99, "r²SCAN_gap_with_the_coupling_eV": 1.91, "valence_top_at": "near k = (0.83, 0, 0)", "conduction_bottom_at": "near k = (0.83, 0, 0)", "valence_spin_splitting_meV": 0, "valence_spin_splitting_coefficient_α_eV_Å": 0, "conduction_spin_splitting_meV": 0, "conduction_spin_splitting_coefficient_α_eV_Å": 0}, "structure": {"cell": {"a": 12.414, "b": 7.13, "c": 7.379, "beta": 125.54}, "sites": [["K", "4i", 0.2401, 0, 0.7279], ["Ce", "2a", 0, 0, 0], ["Cl", "4i", 0.2512, 0, 0.1614], ["Cl", "8j", 0.0466, 0.2541, 0.2933]], "relaxed_in": "r²SCAN+rVV10", "starting_structure": "a calculated one, made by putting other elements into a structure from the Materials Project or the Crystallography Open Database and relaxing it with the learned potential PET-OMat"}, "ground_state": {"method": "r²SCAN+rVV10", "program": "dft", "energy_above_hull_meV_per_atom": 13, "magnetic_order": "none"}, "notes_on_the_results": {"notes": ["Without the coupling, neither edge is a threefold level that lies clear of the other bands, so no split-off energy is given.", "The remaining notes are on the crystal's structure and ground state.", "The crystal lies 13 meV per atom above another structure of this formula, one from Alexandria in space group P2_1/c."]}, "run_times": {"this_property": ["r²SCAN single point, 2 runs (9 atoms): 10 s (45 k-points) and 35 s (144 k-points) on 4 vCPUs (Intel Xeon).", "r²SCAN single point with band energies, 2 runs (9 atoms, 45 k-points): 11 s (bands at 10 k-points) and 37 s (bands at 77 k-points) on 4 vCPUs (Intel Xeon).", "r²SCAN+SOC single point with band energies (9 atoms, 45 k-points, with a search for the band edges over many further k-points): 12 s on 16 vCPUs (Intel Xeon).", "Together these used 9.4 vCPU-minutes."]}}